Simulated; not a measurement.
{"property": "capture of carriers at a defect's level", "host": "wurtzite GaN", "formula": "GaN", "space_group": "P6_3mc", "defect": "Mn on a site of Ga next to an interstitial Be", "symbol": "Mn_Ga–Be_i", "level": "(+2/+1)", "series": ["Capture at the levels of Mn_Ga–Be_i in wurtzite GaN", "Capture at the (+2/+1) level of Mn_Ga in wurtzite GaN, alone and with a neighbouring defect", "Capture at the (+2/+1) level of Be_i in wurtzite GaN, alone and with a neighbouring defect"], "method": "Every value is calculated by DFT, and not measured, in our plane-wave PAW DFT code. Each is under its method's name: the screened hybrid HSE06; DD-r²SCAN, which is r²SCAN with a share of 1/ε∞ = 0.184 of unscreened exact exchange; the middle-range hybrid HISS; or plain r²SCAN, whose gap is too narrow. The cell has 156 sites, on r²SCAN's lattice, with one mean-value k-point and smooth cutoffs centred on 480 eV (HSE06 and HISS) and 510 eV (DD-r²SCAN and r²SCAN). Each charge's start came from a search of many sites, shapes and spins in r²SCAN and HSE06, on an earlier build. HSE06 relaxed those starts. To find two states that a downhill path joins, one charge's structure is then given the other charge and relaxed. Each method relaxed both states at those spins, and followed each along the line through the minima, with closed shells kept unpolarised. Lower electronic states were searched for at both minima's structures, and not at the other points. The points take a looser SCF tolerance than the default, which moved a test's energy by under 0.2 meV. Where the carrier leaves its orbital on the defect, the difference of the two curves is extended as a straight line. Levels have Kumagai and Oba's correction (Phys. Rev. B 89, 195205), and count from that method's own band edges. The ions beyond the cell are added, as a second vibration that a point charge displaces, to the relaxation energies, Huang–Rhys factors, light, barriers and cross-sections. Cross-sections follow Alkauskas, Yan and Van de Walle (Phys. Rev. B 90, 075202), on each method's anharmonic curves. All take HSE06's electron–phonon coupling with the bands within 26 meV of the edge, uncorrected for the cell's charge, and a point charge's Sommerfeld factor at HSE06's harmonic mean mass. That analysis is by our own code. There is no spin–orbit coupling, dispersion term, vibrational entropy or narrowing of the gap by vibrations.", "lab_check": {"result": "This kind missed most of the marks that were set before it was compared with measurements. Only its levels passed. The figures are HSE06's, mostly for Si, Ge and GaN, and no gate oxide or silicon nitride was checked.", "levels": "Passed in HSE06 and DD-r²SCAN, and missed in the other two. 55 of 57 were found, and missed by 0.13 eV on average (10% of the gap), and by up to 0.67. DD-r²SCAN's missed by 0.13, HISS's by 0.18 and r²SCAN's by 0.28. Differences within a host missed by 0.14 eV, which is 90% of their mean size, though those over 0.2 eV had the right sign in 93% of pairs. The only three in oxides (Ga₂O₃ and ZnO) were all about 0.4 eV too shallow (34 to 71% of their depth). HSE06's gaps of GaN and AlN are 8% too narrow, and the other hybrids' 5 to 16% too wide. Oxides' gaps may be further off.", "relaxation_energies": "Missed. 20 were too large by 0.17 eV on average (53% of the measured mean), as an offset and not a factor, and the other hybrids' were larger still. In GaN about 0.07 eV of that comes from how the measured ones are defined. Changes within a host were good to 28%, and those over 0.1 eV had the right sign in 96% of pairs. Ten phonon energies were 37% too low, largely as they leave out the ions beyond the cell.", "light": "Missed. All 16 energies were too low, by 0.45 eV on average (17%; DD-r²SCAN's missed by 12% and HISS's by 11%) and by up to 1.3 in ZnO, though changes over 0.2 eV within a host all had the right sign. Ten widths in GaN were within 11% on average, but their order was unreliable.", "cross_sections": "Missed badly. 30 of 44 got a value. The 16 that release under three times their relaxation energy were off by a median factor of 10, and by up to 10⁵. The other 14 were off by a median factor of about 6,000, and by up to 10¹⁰ or more, nearly all too low, as were all 7 at attractive centres.", "barriers": "Missed. The cross-sections' own had a value for only 11, which missed by 0.02 eV on average, or as much as their size. Of the 16 classical barriers on the curves, 8 were under 0.1 eV, and the rest were 0.12 to 2.3 eV. So a high barrier or a small cross-section here doesn't show that the real capture is slow."}, "known_error": "A random sample, of 69 levels of 25 defects, was repeated in HSE06 in a cell about twice as large, at one k-point. In gaps over 2 eV the levels moved by 0.3% of the gap on average, the relaxation energies by 1.5% of their mean and the barriers by 5% of theirs. In narrower gaps those were 1.3%, 7% and 27%, the last mostly in a few cases. Cross-sections typically moved under twofold, but at worst by over 10⁵ (in Ge). By the later, fuller set of those repeats, about one in nine distances between the minima, and one in seven Huang–Rhys factors, moved by 10% or more. Searching 26 crossings in all coordinates changed their barriers by about 20% of their mean, and lowered 5 by over 0.1 eV. In a small cell, VASP's HSE06 repeated 172 sums of the two relaxation energies to 0.3% of their mean in the wider gaps, and to 0.5% in the narrower. In one more it ended in another electronic state, and was 55% higher. A barrier that rests on an extended curve is rough. Searching 61 defects again, with three times the random moves, found a lower state at 7 of their 183 stable charges (4%).", "definitions": "Q is the mass-weighted distance along the straight line from the higher charge's minimum (x = 0) to the lower's (x = 1). A charge's relaxation energy is its energy at the other's structure above its own minimum. Its phonon energy is from the cell's curvature along Q about that minimum, and its Huang–Rhys factor counts the phonons in its relaxation. A barrier on the curves is the least classical energy at which the two states meet, with the carrier at its band's edge. Tunnelling or a crossing off the line can make a real activation energy far lower, and a repulsive centre's field adds to it. Marcus's is (released − λ)²/4λ, for the mean relaxation energy λ, where the two are within twofold. A capture is inverted if it releases more than the final charge's relaxation energy. Light's energies are vertical ones, between the level and that band's edge. They're given where they lie in the gap and both charges keep the carrier on the defect, and don't show that it glows. A width is at half height, for a Gaussian. It takes one vibration along the line for all those in the cell, and so is narrower than they would give wherever soft and stiff ones both take part. A cross-section is for direct capture by many phonons alone, into one final structure, and is the coefficient over √(3kT/m), with the density-of-states mass. It leaves out capture through excited or hydrogen-like states, other vibrations, Auger capture and light, so a real one can be far larger. The carrier is taken to be in its band, though many oxides trap holes by themselves. A host's atom between the sites, with an empty site beside it, has sometimes just swung aside by about 1 Å, with its bonds whole. A small v is a vacancy.", "notes_with_values_in_HSE06_unless_they_name_another_method": ["Some of these results are doubtful; see the notes after them."], "band_gap_eV": {"HSE06": 3.21, "DD-r²SCAN": 3.69, "HISS": 4.06, "r²SCAN": 2.36}, "level_above_valence_band_eV": {"HSE06": 0.77, "DD-r²SCAN": 0.92, "HISS": 0.82, "r²SCAN": 0.59}, "distance_between_the_minima_u½Å": {"HSE06": 1.42, "DD-r²SCAN": 1.38, "HISS": 1.42, "r²SCAN": 1.37}, "longest_move_of_an_atom_Å": {"HSE06": 0.16, "DD-r²SCAN": 0.15, "HISS": 0.16, "r²SCAN": 0.14}, "part_of_each_relaxation_energy_from_ions_beyond_the_cell_eV": 0.14, "states": [{"charge": 2, "net_spin_μB": 4, "structure_in_HSE06": "One Mn lies on a 4-fold site of Ga, with 4 N at 1.93 to 2.22 Å. Those two atoms are 3.84 Å apart.", "relaxation_energy_eV": {"HSE06": 0.62, "DD-r²SCAN": 0.61, "HISS": 0.67, "r²SCAN": 0.55}, "phonon_energy_meV": {"HSE06": 48, "DD-r²SCAN": 48, "HISS": 50, "r²SCAN": 45}, "Huang_Rhys_factor": {"HSE06": 12.0, "DD-r²SCAN": 11.0, "HISS": 12.0, "r²SCAN": 11.0}}, {"charge": 1, "net_spin_μB": 5, "structure_in_HSE06": "One Be lies between the sites, with 3 N at 1.62 to 1.67 Å and 5 Ga at 2.23 to 2.56 Å. One Mn lies on a 4-fold site of Ga, with 4 N at 2.06 to 2.21 Å. Those two atoms are 3.81 Å apart.", "relaxation_energy_eV": {"HSE06": 0.73, "DD-r²SCAN": 0.72, "HISS": 0.81, "r²SCAN": 0.63}, "phonon_energy_meV": {"HSE06": 48, "DD-r²SCAN": 49, "HISS": 51, "r²SCAN": 46}, "Huang_Rhys_factor": {"HSE06": 14.0, "DD-r²SCAN": 13.0, "HISS": 15.0, "r²SCAN": 12.0}}], "electron_capture": {"reaction": "Mn_Ga–Be_i(+2) + e⁻ → Mn_Ga–Be_i(+1)", "centre": "attractive", "energy_released_eV": {"HSE06": 2.45, "DD-r²SCAN": 2.78, "HISS": 3.23, "r²SCAN": 1.77}, "Marcus's_barrier_eV": {"HSE06": 1.16, "DD-r²SCAN": 1.68, "HISS": 2.11, "r²SCAN": 0.6}, "emitted_light_eV": {"HSE06": 1.72, "DD-r²SCAN": 2.05, "HISS": 2.43, "r²SCAN": 1.14}, "its_width_at_0_K_eV": {"HSE06": 0.5, "DD-r²SCAN": 0.5, "HISS": 0.54, "r²SCAN": 0.46}, "absorbed_light_that_frees_the_carrier_eV": {"HSE06": 3.07, "DD-r²SCAN": 3.38, "HISS": 3.9, "r²SCAN": 2.32}, "doubts_on_the_cross_section": "In HSE06 the capture releases over three times its relaxation energy, where one vibration gives far too little, and other routes usually take over. An attractive centre often captures much faster through its hydrogen-like states.", "direct_multiphonon_cross_section_at_300_K_cm²": {"HSE06": 4.8e-23, "DD-r²SCAN": "under 1e-24", "HISS": "under 1e-24", "r²SCAN": 8.9e-20}, "in_HSE06": {"coupling_eV_per_u½Å": 0.0052, "coupling_taken_at": "Mn_Ga–Be_i(+1)", "Sommerfeld_factor_at_300_K": 15.0, "coefficient_at_300_K_cm³_per_s": 1.3e-15, "cross_section_cm²": {"150 K": 1.4e-23, "450 K": 3.3e-22}, "its_activation_energy_near_300_K_eV": 0.1}}, "hole_capture": {"reaction": "Mn_Ga–Be_i(+1) + h⁺ → Mn_Ga–Be_i(+2)", "centre": "repulsive", "energy_released_eV": {"HSE06": 0.77, "DD-r²SCAN": 0.92, "HISS": 0.82, "r²SCAN": 0.59}, "barrier_rests_on_an_extended_curve_in": "HSE06 and r²SCAN", "barrier_on_the_curves_eV": {"HSE06": 0.01, "DD-r²SCAN": 0.05, "HISS": 0.01, "r²SCAN": 0.0}, "Marcus's_barrier_eV": {"HSE06": 0.0, "DD-r²SCAN": 0.02, "HISS": 0.0, "r²SCAN": 0.0}, "emitted_light_eV": {"HSE06": 0.14, "DD-r²SCAN": 0.31, "HISS": 0.16}, "absorbed_light_that_frees_the_carrier_eV": {"HSE06": 1.49, "DD-r²SCAN": 1.64, "HISS": 1.63, "r²SCAN": 1.22}, "direct_multiphonon_cross_section_at_300_K_cm²": {"HSE06": 6.8e-19, "DD-r²SCAN": 2.9e-19, "HISS": 6.6e-19, "r²SCAN": 8e-19}, "its_range_among_the_hybrids_in_decades": 0.4, "in_HSE06": {"coupling_eV_per_u½Å": 0.0045, "coupling_taken_at": "Mn_Ga–Be_i(+2)", "Sommerfeld_factor_at_300_K": 0.0056, "coefficient_at_300_K_cm³_per_s": 6.8e-12, "cross_section_cm²": {"150 K": 1.5e-19, "450 K": 1.3e-18}, "its_activation_energy_near_300_K_eV": 0.05}}, "agreement_between_methods": {"the_level_lies": {"in the gap's lower half": "HSE06, DD-r²SCAN, HISS and r²SCAN"}, "the_lower_barrier_on_the_curves_is": {"the hole's": "HSE06, DD-r²SCAN, HISS and r²SCAN"}, "the_electron's_capture_is": {"inverted": "HSE06, DD-r²SCAN, HISS and r²SCAN"}, "the_hole's_capture_is": {"inverted": "HSE06, DD-r²SCAN, HISS and r²SCAN"}, "range_of_λ_among_the_hybrids_as_percent_of_its_mean": 11}, "atoms_in_HSE06": {"orbital_that_takes_the_carrier": "By Löwdin's projections at x = 0.5 and one k-point, which can make like atoms differ, it has 40% on Mn1 (mostly d), 24% on N4 (mostly p), 9% on N5 (mostly p) and 9% on N6 (mostly p), and 3% on the half of the atoms that is furthest from the defect.", "bonds_and_near_distances_that_change_most_Å_from_+2_to_+1": ["N4–Mn1 1.925 → 2.067", "N5–Mn1 1.955 → 2.060", "N6–Mn1 1.957 → 2.061", "Ga6–N4 1.976 → 1.899", "Ga4–N5 1.976 → 1.914", "Ga5–N6 1.974 → 1.913"], "columns": "atom | place at x = 0, in Å from the defect's middle | move to x = 1, in Å | moments at x = 0 and 1, in μB | Bader charges likewise", "nearest_atoms": ["Be1 | 1.62 0.94 -0.43 | 0.02 0.01 0.00 | 0.01 0.01 | 1.69 1.69", "Mn1 | -1.62 -0.94 0.43 | 0.06 0.03 0.01 | 3.73 4.43 | 1.56 1.34", "N1 | 0.21 0.12 -0.23 | 0.04 0.02 -0.02 | 0.06 0.06 | -1.94 -1.95", "N2 | 3.05 0.09 -0.19 | 0.02 0.00 0.00 | 0.00 0.00 | -1.90 -1.90", "N3 | 1.60 2.59 -0.19 | 0.01 0.01 0.00 | 0.00 0.00 | -1.90 -1.90", "N4 | -1.62 -0.94 2.35 | 0.03 0.02 0.15 | -0.05 0.07 | -1.57 -1.71", "N5 | -1.57 -2.80 -0.14 | -0.02 -0.05 -0.07 | 0.04 0.07 | -1.66 -1.72", "N6 | -3.22 0.04 -0.14 | -0.06 0.01 -0.07 | 0.04 0.07 | -1.66 -1.72", "Ga1 | 3.35 1.93 0.60 | 0.01 0.01 0.01 | 0.00 0.00 | 1.66 1.65", "Ga2 | 1.57 -1.10 0.57 | -0.01 0.01 0.01 | 0.01 0.02 | 1.66 1.66", "Ga3 | -0.17 1.91 0.57 | 0.00 -0.02 0.01 | 0.01 0.02 | 1.66 1.66", "Ga4 | -1.60 -2.78 -2.12 | -0.01 -0.01 -0.01 | 0.01 0.02 | 1.69 1.69", "Ga5 | -3.22 0.01 -2.12 | -0.01 -0.01 -0.01 | 0.01 0.02 | 1.69 1.69", "Ga6 | -0.03 -0.02 3.06 | -0.01 -0.01 0.05 | 0.01 0.02 | 1.69 1.69"]}, "curves_in_HSE06": {"columns": "x | Q in u½Å | the cell's energy in eV above its own minimum, of Mn_Ga–Be_i(+2) | of Mn_Ga–Be_i(+1). Brackets mark a point that the curve leaves out, as one charge's electrons are changing their state there or before it, and a dash one that wasn't obtained.", "points": ["-1.98 | -2.80 | 2.620 | (5.188)", "-1.49 | -2.11 | 1.418 | 3.852", "-1.01 | -1.43 | 0.619 | 2.466", "-0.52 | -0.73 | 0.155 | 1.378", "0.00 | 0.00 | 0.000 | 0.583", "0.25 | 0.35 | 0.033 | 0.324", "0.50 | 0.71 | 0.128 | 0.142", "0.75 | 1.06 | 0.279 | 0.035", "1.00 | 1.42 | 0.480 | 0.000", "1.50 | 2.12 | (0.980) | 0.134", "2.06 | 2.92 | – | 0.590", "2.64 | 3.75 | – | 1.390", "3.27 | 4.64 | – | 2.589"]}, "host_crystal": {"primitive_cell_Å": ["3.1839 0.0000 0.0000", "-1.5920 2.7574 0.0000", "0.0000 0.0000 5.1846"], "supercell_matrix": [[3, -1, 1], [-2, -3, 2], [1, -2, -2]], "nearest_image_Å": 12.6, "means_over_directions_in_r²SCAN": {"optical_permittivity": 5.43, "static_permittivity": 9.95, "mean_longitudinal_optical_phonon_meV": 91}, "masses_of_one_band_and_valley_in_HSE06": {"electron": {"density_of_states": 0.2, "harmonic_mean": 0.2}, "hole": {"density_of_states": 1.4, "harmonic_mean": 0.51}}}, "notes_on_the_results": {"notes_with_values_in_HSE06_unless_they_name_another_method": ["This Mn_Ga–Be_i(+1) lies 0.04 eV above the lowest that was found at that charge. The level between the two charges' lowest states is at 0.73 eV from the valence band's edge.", "When the lowest Mn_Ga–Be_i(+1) was given a hole, it relaxed to a state 0.14 eV above the lowest Mn_Ga–Be_i(+2)."]}, "run_times": ["HSE06 relaxation and search for lower electronic states in our DFT code, 4 runs (157 atoms): 28 to 66 s each on one H100.", "HSE06 in our DFT code: both charges' relaxations, the points of both curves, and the searches for lower electronic states (157 atoms): 255 s on one H100.", "HSE06 relaxation of the perfect supercell, and band edges in the primitive cell, in our DFT code (156 atoms): 19 s on one H200.", "HSE06 electron–phonon couplings with the band edges in our DFT code (157 atoms): 172 s on one H100.", "DD-r²SCAN in our DFT code: both charges' relaxations, the points of both curves, and the searches for lower electronic states (157 atoms): 322 s on one H100.", "DD-r²SCAN relaxation of the perfect supercell, and band edges in the primitive cell, in our DFT code (156 atoms): 17 s on one H200.", "HISS in our DFT code: both charges' relaxations, the points of both curves, and the searches for lower electronic states (157 atoms): 366 s on one H100.", "HISS relaxation of the perfect supercell, and band edges in the primitive cell, in our DFT code (156 atoms): 28 s on one H200.", "r²SCAN in our DFT code: both charges' relaxations, the points of both curves, and the searches for lower electronic states (157 atoms): 1,218 s on 32 vCPUs (Intel Xeon 6975P-C).", "r²SCAN relaxation of the perfect supercell, and band edges in the primitive cell, in our DFT code (156 atoms): 12 s on one H200."]}